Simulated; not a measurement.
{"formula": "Sc6RuTe2", "space_group": "P-62m", "property": "Bader charges", "method": {"name": "r²SCAN, with Bader's analysis of the density", "program": "our DFT code", "known_error": "In our tests on over 100 crystals, our DFT code's and VASP's mean charges of an element differed by 0.01 e in the median, and by about 0.3 e at most, in perchlorates, where our DFT code's match a calculation with all the electrons."}, "notes": ["A Bader charge is not an oxidation state: in a salt it's usually smaller, and in an alloy it also counts how the atoms share the space.", "Our own script averages the atoms' charges, and gives any maximum of the density on a bond between two like atoms of a non-metal or metalloid to those atoms.", "Electrons between the atoms, as in an electride, count as an atom's unless the density has a maximum there.", "The values leave out spin–orbit coupling."], "values": {"mean_charges_e": {"Sc": 1.25, "Ru": -3.73, "Te": -1.9}, "mean_basin_volumes_Å3": {"Sc": 14.0, "Ru": 39.5, "Te": 37.7}}, "structure": {"cell": {"a": 7.734, "c": 3.837}, "sites": [["Sc", "3f", 0.3871, 0, 0], ["Sc", "3g", 0.7621, 0, 0.5], ["Ru", "1a", 0, 0, 0], ["Te", "2d", "1/3", "2/3", 0.5]], "relaxed_in": "r²SCAN", "starting_structure": "a calculated one from the Materials Cloud three-dimensional crystals database, as copied in the data set Massive Atomic Diversity"}, "ground_state": {"method": "r²SCAN", "program": "our DFT code", "energy_above_hull_meV_per_atom": 0, "magnetic_order": "none"}, "run_times": {"this_property": ["Our DFT code, r²SCAN single point with Bader charges (9 atoms, 637 k-points): 20 s on 4 vCPUs (AMD EPYC)."]}}